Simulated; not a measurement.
{"material": "amorphous Si₅₁Mg₃₁B₁₈ oxide", "family": "silicate glasses and oxynitrides", "design": {"base": "Si", "second": "B", "second_percent": 18, "third": "Mg", "third_percent": 31, "fourth": null, "fourth_percent": 0, "nitrogen": 0}, "nominal_atomic_percent": {"B": 6.92, "Mg": 11.92, "O": 61.54, "Si": 19.62}, "method": "One cell of this glass, which learned potentials quenched from the melt and DFT then relaxed. One cell's values scatter about the glass's. Springs kept the hot anions from pairing. So fast a quench leaves more disorder than a real glass has, and the composition may really crystallise or unmix. VASP then calculated the cells in r²SCAN+rVV10 at one k-point, without spin. A cell counts as relaxed if no force is over 0.15 eV/Å. A learned potential proposes how the ions follow a strain or a field, and directions in which it slides are pinned. That can leave one cell's modulus a fifth too high. The moduli are Voigt's averages, an upper bound. Neighbours are counted within 1.32 times the cation's usual distance to its three nearest anions, and their means are over the cations. The mean bond length averages each kind of bond's median. The formation energy is from the elements' crystals and molecules, whose runs had their own cutoff and k-meshes, with no correction. The electrons' responses are plain r²SCAN's. The spectrum is of independent electrons on a finer mesh, with the empty bands raised by HSE06's shift. Tauc's line is fitted where α is 30,000 to 200,000 per cm, and no gap is given where it ends well below the cells' lowest transitions. The index is at 633 nm, from ε∞ in a finite field, with that spectrum's dispersion.", "check_against_measurements": {"summary": "Against measurements on dense films and bulk glasses of oxides and oxynitrides, this method's mean error, and its root-mean-square error in a change, were: density 1% low and 5% (45 cases); Young's modulus 18% low and 21% (29 cases); index 1% high and 3% (34 cases); dielectric constant κ 3% low and 37% (76 cases); Tauc gap 13% low and 23% (31 cases, and 1 with no value). Over amorphous materials of all sorts, they were 1% high and 2% for 50 bond lengths, and 1% high and 13% for 53 coordination numbers. No formation energy or thermal conductivity was compared.", "properties": {"density": {"bar": "met", "least_change_taken_as_resolved": "12%"}, "Young's modulus": {"bar": "missed, with an error in a change of 21% (23% among films), against a bar of 11% and 64% for predicting no change", "least_change_taken_as_resolved": "26%"}, "refractive index": {"bar": "missed, with an error in a change of 4.1% among films, against a bar of 3.5% and 19% for predicting no change", "least_change_taken_as_resolved": "7%"}, "dielectric constant κ": {"bar": "missed, with an error in a change of 37% (45% among films), against a bar of 15% and 90% for predicting no change", "least_change_taken_as_resolved": "45%"}, "Tauc gap": {"bar": "missed, with an error in a change of 23%, against a bar of 9% and 39% for predicting no change", "least_change_taken_as_resolved": "26%"}, "mean bond length": {"bar": "missed, with an error in a change of 2.7% among films, against a bar of 2% and 22% for predicting no change", "least_change_taken_as_resolved": "4%"}, "mean coordination number": {"bar": "missed, with an error in a change of 13% (15% among films), against a bar of 10% and 69% for predicting no change", "least_change_taken_as_resolved": "17%"}}}, "atoms_in_the_cell": {"B": 6, "Mg": 12, "O": 61, "Si": 20}, "density_g_per_cm3": 2.54, "youngs_modulus_gpa": 76.402, "mean_coordination": 4.053, "mean_bond_length_angstrom": 1.743, "formation_energy_ev_per_atom": -2.901, "bulk_modulus_gpa": 55.078, "shear_modulus_gpa": 30.108, "failures": [], "structure_from_the_learned_potential": {"cubic_cell_side_angstrom": 10.817, "positions_angstrom": {"B": [[4.051, 5.61, 4.558], [0.199, 3.525, 4.841], [3.468, 1.595, 3.034], [2.285, 6.699, 0.738], [7.705, 3.276, 4.257], [2.225, 9.159, 8.882]], "Mg": [[10.634, 3.104, 1.881], [6.444, 2.41, 8.124], [6.481, 6.038, 6.88], [1.479, 5.511, 2.799], [5.25, 2.97, 2.023], [10.072, 2.359, 7.001], [10.513, 8.718, 7.831], [6.536, 0.053, 2.423], [8.584, 9.629, 9.837], [5.284, 9.501, 8.453], [0.944, 9.063, 0.707], [10.129, 1.37, 10.332]], "O": [[10.207, 8.595, 5.892], [3.705, 8.687, 2.827], [9.593, 8.443, 3.165], [7.465, 9.03, 1.572], [2.222, 1.152, 3.467], [5.666, 7.256, 0.916], [10.29, 5.397, 9.853], [2.546, 10.451, 1.166], [4.425, 0.443, 2.938], [8.151, 1.803, 7.502], [9.112, 2.766, 0.729], [10.533, 0.728, 3.51], [1.728, 9.047, 7.502], [3.659, 10.672, 6.576], [6.929, 3.108, 10.032], [7.109, 10.26, 6.558], [1.473, 7.383, 1.573], [1.132, 9.274, 9.663], [6.437, 2.76, 4.172], [0.371, 3.958, 3.605], [3.352, 2.095, 1.611], [8.396, 5.83, 6.847], [8.234, 0.756, 10.322], [7.712, 5.734, 9.873], [9.398, 0.677, 5.77], [3.396, 6.099, 1.289], [2.581, 1.484, 9.994], [7.88, 10.786, 3.705], [4.775, 6.795, 4.455], [1.297, 10.624, 5.494], [6.644, 9.013, 9.849], [0.701, 1.549, 0.926], [4.839, 4.669, 5.314], [5.185, 5.116, 10.356], [0.27, 1.916, 8.629], [9.774, 6.342, 4.566], [5.178, 0.877, 8.395], [2.966, 8.533, 5.27], [4.994, 2.202, 6.273], [7.773, 8.049, 5.023], [4.032, 2.685, 3.755], [5.501, 9.255, 4.674], [9.862, 9.518, 0.744], [1.915, 6.364, 10.266], [9.337, 7.817, 9.211], [9.062, 7.012, 0.894], [5.954, 8.001, 6.998], [6.193, 4.439, 8.039], [6.635, 1.753, 1.434], [3.524, 9.144, 9.131], [1.68, 3.939, 9.36], [5.203, 9.869, 1.046], [10.213, 4.09, 5.859], [7.874, 4.534, 4.684], [2.776, 2.163, 7.603], [2.838, 5.405, 4.134], [5.527, 4.81, 2.107], [0.921, 4.538, 1.078], [8.777, 2.488, 3.942], [0.711, 2.327, 5.363], [9.296, 10.284, 8.125]], "Si": [[6.635, 8.867, 5.809], [4.236, 8.296, 4.318], [4.969, 5.794, 1.014], [5.03, 3.117, 4.943], [8.429, 0.259, 7.051], [9.043, 8.469, 1.653], [7.723, 2.08, 0.283], [9.392, 7.942, 4.726], [6.229, 8.679, 0.529], [9.063, 5.281, 5.549], [3.896, 10.028, 1.991], [9.045, 0.869, 4.172], [9.127, 6.518, 10.116], [6.541, 4.674, 9.594], [2.401, 9.701, 6.202], [1.012, 0.973, 4.456], [1.801, 2.398, 8.889], [0.972, 5.026, 10.353], [2.251, 1.252, 0.729], [4.088, 1.246, 7.285]]}}, "structure_relaxed_by_dft": {"cubic_cell_side_angstrom": 10.739, "positions_angstrom": {"B": [[4.165, 5.451, 4.524], [0.252, 3.469, 4.797], [3.598, 1.541, 3.209], [2.127, 6.839, 0.702], [7.945, 3.176, 3.948], [2.198, 9.08, 8.901]], "Mg": [[10.347, 3.114, 1.894], [6.352, 2.433, 8.105], [6.138, 5.906, 6.689], [1.899, 4.889, 2.612], [5.07, 3.001, 1.853], [9.941, 2.472, 7.001], [10.483, 8.76, 7.772], [6.533, 0.046, 2.381], [8.444, 9.551, 9.701], [5.164, 9.386, 8.414], [0.841, 9.352, 0.636], [9.959, 1.349, 10.223]], "O": [[10.163, 8.733, 5.814], [3.767, 8.607, 2.727], [9.516, 8.366, 3.099], [7.32, 8.882, 1.569], [2.542, 1.074, 3.974], [5.408, 7.236, 0.894], [10.111, 5.302, 9.715], [2.496, 10.511, 1.2], [4.473, 0.423, 2.817], [8.076, 1.857, 7.543], [8.983, 2.817, 0.582], [10.726, 0.507, 3.677], [1.869, 8.657, 7.521], [3.763, 10.415, 6.741], [6.725, 3.123, 9.997], [7.031, 10.236, 6.51], [1.547, 7.781, 1.395], [1.04, 9.496, 9.481], [6.853, 2.668, 4.595], [0.521, 3.799, 3.542], [3.13, 2.209, 1.884], [7.928, 5.404, 6.377], [8.024, 0.736, 10.274], [7.527, 5.735, 9.776], [9.249, 0.839, 5.704], [3.128, 6.011, 1.33], [2.552, 1.761, 10.104], [7.981, 10.605, 3.56], [4.698, 6.738, 4.478], [1.332, 10.638, 5.926], [6.577, 8.838, 9.723], [0.546, 1.472, 1.01], [5.09, 4.618, 5.281], [4.98, 5.053, 10.363], [0.247, 1.956, 8.613], [9.796, 6.402, 4.651], [5.164, 0.863, 8.489], [2.881, 8.568, 5.11], [5.007, 2.128, 6.323], [7.747, 8.029, 5.035], [4.444, 2.569, 3.75], [5.467, 9.204, 4.624], [9.654, 9.503, 0.674], [1.729, 6.4, 10.187], [9.249, 7.748, 9.048], [8.972, 6.957, 0.826], [5.839, 7.944, 6.941], [5.929, 4.431, 8.018], [6.567, 1.836, 1.518], [3.463, 9.051, 9.297], [1.663, 4.045, 9.095], [5.142, 9.851, 0.895], [10.041, 4.031, 5.668], [8.203, 4.499, 3.858], [2.763, 2.037, 7.607], [2.994, 5.058, 4.132], [5.297, 4.831, 2.188], [0.895, 4.368, 0.95], [8.936, 2.314, 3.5], [0.756, 2.346, 5.465], [9.223, 10.283, 8.061]], "Si": [[6.574, 8.822, 5.789], [4.202, 8.253, 4.247], [4.735, 5.787, 1.064], [5.322, 3.026, 5.014], [8.338, 0.342, 6.998], [8.931, 8.401, 1.609], [7.578, 2.103, 0.274], [9.361, 7.976, 4.694], [6.114, 8.589, 0.481], [8.908, 5.193, 5.188], [3.87, 9.957, 1.886], [9.15, 0.749, 4.067], [8.99, 6.467, 9.976], [6.331, 4.685, 9.547], [2.439, 9.534, 6.3], [1.158, 0.932, 4.72], [1.778, 2.449, 8.838], [0.9, 4.997, 10.19], [2.13, 1.383, 0.865], [4.103, 1.163, 7.336]]}}, "run_times": ["melt and quench on the learned potential PET-MAD-S 1.6 (with VASP's single points, to correct its pressure), 6 runs (99 to 104 atoms): 7,210 to 10,115 s each on 4 vCPUs (AMD EPYC).", "r²SCAN+rVV10 relaxation in VASP, 6 runs (99 to 104 atoms): 246 to 863 s each on 16 vCPUs (AMD EPYC, Intel Xeon).", "r²SCAN response to a field in VASP, 4 runs (99 to 104 atoms): 497 to 1,345 s each on 16 vCPUs (AMD EPYC, Intel Xeon).", "r²SCAN+rVV10 force constants in VASP, 4 runs (99 to 104 atoms): 544 to 675 s each on 16 vCPUs (AMD EPYC, Intel Xeon).", "r²SCAN+rVV10 elastic constants in VASP, 6 runs (99 to 104 atoms): 533 to 1,112 s each on 16 vCPUs (AMD EPYC, Intel Xeon).", "HSE06 levels in VASP, 4 runs (99 to 104 atoms): 124 to 160 s each on 16 vCPUs (AMD EPYC).", "r²SCAN optical spectrum in VASP, 4 runs (99 to 104 atoms): 372 to 540 s each on 16 vCPUs (AMD EPYC, Intel Xeon).", "r²SCAN response to a field in VASP (again, by damped steps, as the Born charges had missed their sum rule) (104 atoms): 2,241 s on 16 vCPUs (AMD EPYC)."]}